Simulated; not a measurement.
{"formula": "Hf2Ni2Pt", "space_group": "P4/mbm", "property": "optical response and colour of a metal", "method": {"name": "r²SCAN", "program": "dft", "known_error": "In our tests on 21 metals, its reflectance near 633 nm missed the measured one by 4 percentage points in the median, but by 19 to 28 in copper, TiN and AuAl₂, and in an earlier test by 38 in VN."}, "notes": ["The spectrum is that of independent particles, without local fields or spin–orbit coupling. The free electrons' damping isn't calculated, but taken as 0.1 eV. The transitions between bands are smeared by 0.1 eV, and their lifetimes, which would smooth peaks and dips, are left out.", "A reflectance is a flat surface's at normal incidence, and the colour is that of its mirror reflection in daylight. They and ε are means over polarisations. The film is free-standing and has that mean ε, and the sunlight is AM1.5G. The sphere is far smaller than the wavelength, and a value for a range is a mean over photon energy. The dip is the lowest clear local minimum from 390 to 750 nm, and its place is only rough.", "The lowest plasmon is taken as the first energy at which ε₁ rises through zero with an ε₂ under 2, or under 5 if that zero is sharp. The strongest peak of energy loss can lie far higher. Over 8 eV ε₁ often grazes zero, so the plasmon can be many eV wide, and another zero could have counted. Its energy hasn't been tested against measurement."], "values": {"unscreened_plasma_energy_of_free_electrons_eV": 4.27, "least_unscreened_plasma_energy_over_polarisations_eV": 3.49, "polarisation_of_plasmon_and_onset": "along c", "lowest_plasmon_eV": 14.92, "interband_onset_eV": null, "reflectance_percent": {"450 nm": 43, "550 nm": 50, "633 nm": 56, "650 nm": 56}, "permittivity_at_633_nm": {"ε1": -1.7, "ε2": 16}, "dip_in_reflectance": {"wavelength_nm": 450, "reflectance_percent": 43}, "interband_ε2": {"0.5 eV": 68, "0.75 eV": 52, "1 eV": 41, "1.25 eV": 26, "1.5 eV": 20, "2 eV": 15, "3 eV": 15, "5 eV": 9.8}, "plasmonic_quality_−ε1/ε2_at_633_nm": 0.11, "colour_CIELAB": {"L*": 77, "a*": 2, "b*": 8, "C*": 8}, "sunlight_absorbed_by_an_opaque_piece_percent": 42, "daylight_through_a_10_nm_film_percent": 31, "width_of_hyperbolic_range_eV": 0.0, "absorption_of_a_small_sphere_in_water_um2_per_um3": {"400 to 700 nm": 15, "700 to 1350 nm": 5.5}, "mean_interband_ε2_from_800_to_2500_nm": 39}, "structure": {"cell": {"a": 6.876, "c": 3.251}, "sites": [["Hf", "4g", 0.1764, 0.6764, 0], ["Ni", "4h", 0.3758, 0.8758, 0.5], ["Pt", "2b", 0, 0, 0.5]], "relaxed_in": "r²SCAN", "starting_structure": "a calculated one from the Alexandria database"}, "ground_state": {"method": "r²SCAN", "program": "dft", "energy_above_hull_meV_per_atom": 35, "magnetic_order": "none"}, "notes_on_the_results": {"notes": ["The free electrons' plasma energy is 4.27 eV (3.5 across c and 5.5 along c). The plasmon is given for light polarised along c, where the crystal conducts best. That polarisation's ε₁ first rises through zero at 2.66 eV, but with an ε₂ of 8.1 that is too damped to count as a plasmon. The lowest zero that is sharp, or has little loss, is the plasmon at 14.92 eV.", "For light polarised along c, the ε₂ of the transitions between bands is already over 1 at 0.3 eV, the lowest energy that is looked at, so no onset is given. A clear window, in which it stays under 1 just above the plasmon, is looked for only where the plasmon lies under 5 eV.", "At 633 nm, by axis, ε is 5.5 + 17i across c and −16 + 14i along c. Depending on the polarisation, it reflects 47% across c and 75% along c, a contrast of 28 points.", "The absorption of a small sphere of it in water has no strong, clear peak between 0.5 and 5 eV, but rises to 52 μm² per μm³ by 5 eV. The sphere's plasmon needs ε₁ near −3.5 and a small ε₂.", "From 1.48 eV to 2.66 eV, ε₁ is negative for one polarisation and positive for another, and that is the widest of several such stretches. But to count as hyperbolic it has to be larger in size than ε₂ in both, and no such range is 0.05 eV wide. Within that stretch it comes nearest at 2.32 eV, where ε is 7.3 + 16i across c and −5.7 + 9.1i along c."]}, "run_times": {"this_property": ["r²SCAN single point with independent-particle optics (10 atoms, 400 k-points, 200-point k-mesh for the optics, 207 bands, k·p interpolation between the k-points): 2.9 min on 4 vCPUs (Intel Xeon)."]}}